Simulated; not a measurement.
{"formula": "MgCu2", "space_group": "Fd-3m", "property": "the elastic constants, and the bulk, shear and Young's moduli", "method": {"name": "small strains, starting from the crystal as relaxed in BLYP", "program": "our DFT code", "run_in": "BLYP", "as_run": ["The strained cells have a Gaussian smearing of 0.1 eV, on a k-mesh whose supercell is about 100 Å across.", "Our DFT code strained the relaxed crystal, in BLYP."], "in_general": "The cell is strained slightly along each independent direction, its atoms are relaxed, and the elastic constants are read from the stresses, in the ground state's own method and magnetic order. The moduli are Hill's means for a dense polycrystal at 0 K. They say how a perfect crystal gives at first, and nothing of when it yields or breaks. Our DFT code, VASP or ABINIT gives the forces and stresses, and our own scripts fit the constants to them. Outside our DFT code they also relax the atoms, and they correct VASP's stress for its cutoff."}, "notes": ["Our DFT code strained the relaxed crystal, in BLYP."], "structure": {"origin_choice": 2, "cell": {"a": 7.132}, "sites": [["Mg", "8a", 0.125, 0.125, 0.125], ["Cu", "16d", 0.5, 0.5, 0.5]], "relaxed_in": "BLYP", "starting_structure": "a measured one from the Crystallography Open Database"}, "values": {"bulk_modulus_in_GPa": 82, "shear_modulus_in_GPa": 30, "Young's_modulus_in_GPa": 79}, "notes_on_the_results": {"notes": ["Elastic constants in GPa (atoms relaxed under strains of about 2%): C₁₁ = 111, C₁₂ = 68.1, C₄₄ = 37.1.", "A polycrystal, by Hill's mean: bulk modulus 82.3 GPa, shear modulus 29.7 GPa, Young's modulus 79.5 GPa, Poisson's ratio 0.34.", "The strained cells have a Gaussian smearing of 0.1 eV, on a k-mesh whose supercell is about 100 Å across. A Gaussian smearing of 0.1 eV, as here, can hide a softness that comes from flat bands at the Fermi level, and this calculation tests neither that width nor its k-mesh."]}, "run_times": {"this_calculation": ["Our DFT code, BLYP relaxation in a fixed cell for the elastic constants, 2 runs (6 atoms, 20×20×20 k-mesh): 3.6 min (2 steps) and 6.4 min (3 steps) on 4 vCPUs (Intel Xeon)."]}}